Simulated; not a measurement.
{"formula": "Cu3MgScSe4", "space_group": "P-43m", "property": "spin–orbit splittings at the band edges", "method": {"name": "r²SCAN with spin–orbit coupling", "program": "dft", "known_error": "In our tests on 11 semiconductors with no atom heavier than tellurium, r²SCAN's split-off energies were typically 5% under the measured ones (in Carrier and Wei, arXiv:cond-mat/0403409), while its gaps are usually too narrow, and its spin splittings have had only one test against measurement (Sakano et al., arXiv:1205.3005)."}, "notes": ["The bands, and so the gap, were made self-consistent with spin–orbit coupling, with no atom moved.", "Coordinates of k are in the reciprocal axes of the conventional cell.", "The remaining notes are on the crystal's structure and ground state.", "r²SCAN puts Cu's and Ag's filled d levels too high, so such a compound's gap is typically 0.6 to 1.1 eV too narrow, and can close."], "structure": {"cell": {"a": 5.816}, "sites": [["Cu", "3c", 0, 0.5, 0.5], ["Mg", "1a", 0, 0, 0], ["Sc", "1b", 0.5, 0.5, 0.5], ["Se", "4e", 0.252, 0.252, 0.252]], "relaxed_in": "r²SCAN", "starting_structure": "a calculated one from the Alexandria database"}, "values": {"r²SCAN_gap_without_the_coupling_eV": 1.57, "r²SCAN_gap_with_the_coupling_eV": 1.55, "valence_top_at": "near k = (0.01, 0.01, 0.01)", "conduction_bottom_at": "Γ", "valence_split_off_energy_eV": 0.047, "valence_spin_splitting_meV": 5, "conduction_spin_splitting_meV": 0, "conduction_spin_splitting_coefficient_α_eV_Å": "under 0.05"}, "ground_state": {"method": "r²SCAN", "program": "dft", "energy_above_hull_meV_per_atom": 96, "magnetic_order": "none"}, "notes_on_the_results": {"notes": ["Without the coupling, the valence edge at Γ is a threefold level. With it, the edge there is fourfold, counting spins, and a twofold level lies 47 meV lower, which is the split-off energy.", "Without the coupling, the conduction edge isn't a threefold level that lies clear of the other bands, so it gets no split-off energy.", "Spins at the valence edge: the band's two branches lie 5.0 meV apart. The edge lies 0.026 Å⁻¹ from Γ, where time reversal makes them meet, and 1.2 meV higher than the band there. At Γ the level is fourfold, or nearly, so no one linear coefficient describes it. In the directions that were tried, a step of 0.004 Å⁻¹ parts the two levels nearest the gap as an α of up to 0.05 eV Å would, which doesn't count.", "Spins at the conduction edge: the band's two branches lie within 1 meV of each other. Near Γ they have no splitting that is linear in k, or one with a coefficient under 0.05 eV Å."]}, "run_times": {"this_property": ["r²SCAN+SOC single point with band energies (9 atoms, 54 k-points, with a search for the band edges over many further k-points): 28 s on 16 vCPUs (AMD EPYC)."]}}